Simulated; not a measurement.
{"material": "NbCo₂Ga on GaN(0001)", "family": "contacts to nitride semiconductors", "design": {"semiconductor": "GaN", "face": "(0001)", "contact": "NbCo2Ga"}, "name": "NbCo₂Ga on GaN(0001)", "semiconductor": "GaN", "semiconductor_face": "(0001)", "contact": "NbCo2Ga", "contact_structure": "relaxed from COD 1524143", "contact_space_group": "Fm-3m", "spin": "parallel moments", "terminating_element": null, "segregated_element": null, "method": "Periodic cells of alternating semiconductor and contact, each with two interfaces and its own orientation of the contact, which takes the strain. The learned potential PET-MAD chose each cell's endings and arrangement. Our DFT code then relaxed all but the semiconductor's middle in r²SCAN (PAW, 480 eV). A barrier joins r²SCAN's Fermi level to the bulk's HSE06 band edges through the electrostatic potential in that middle, with spin–orbit coupling in the valence edge. It is the named face's, and the interface energy is the mean of that face's and the opposite one's. The interface energy is against the bulk semiconductor and the strained contact, whose strain energy is the learned potential's, at the chemical potentials given, which are in the middle of any range that is left free, and against the pure element for any added atoms. That with no reservoir has each cell at the potentials that favour it least, of those that the two crystals allow. A relaxation has settled once its forces are under 0.12 eV/Å and the next step promises under 0.03 eV, or once they are under 0.35 eV/Å and two steps have gained under 0.03 eV.", "check_against_measurements": {"summary": "This method failed its comparison with measurements on such contacts. Against published electron barriers of 13 contacts on GaN and AlN, it was 1.16 eV off (root mean square), though studies of n-type and p-type layers differ by more than that among themselves. Within one study, the difference between two contacts was 1.00 eV off, which is worse than the 0.42 eV of predicting none. AlGaN₂, BN, most compounds and interface energies are unchecked. That comparison came before the search was made to favour stoichiometric faces, and a rerun of most of its cases was still worse than predicting none. The calculated gaps of GaN and AlN are 3.15 and 5.61 eV, against a measured 3.43 (Liu et al., MRS Proceedings) and 6.02 (Physical Review B 82, 075208, 2010). So these values are this method's, and aren't known to be a real contact's.", "properties": {}}, "notes": ["with one cell, the barrier is that of the arrangement found, and another search could give a different one", "on this polar face the barrier is rough, as the potential's slope in the semiconductor's middle is followed in a straight line to the face", "every interface is clean and at 0 K; the search lets the outer 3 to 4 Å of each crystal mix, which for a reactive metal can take up most or all of the contact, as that may be only 11 Å thick", "the search is short and can miss the lowest arrangement, and the barriers have no image lowering or band bending", "the k-mesh is shifted to leave out the zone's centre, so states at a band's very edge aren't sampled; a negative barrier means that the Fermi level lies in the band, and its size is rough", "VASP supplied the band edges' small steps from the k-mesh to the true extrema, and the spin–orbit shift", "in choosing the cells, any more or less N than a stoichiometric face has was priced at whichever end of the semiconductor's range of chemical potentials favours it least", "the learned potential has no spin; in r²SCAN the moments were set parallel and no other order was tried, though the real crystal may be antiferromagnetic or nonmagnetic", "the search could add or remove outer atoms, so the element that meets the contact needn't be the one that usually ends this face"], "caution": "Some of these results are doubtful; see the notes after them.", "electron_barrier_eV": 0.77, "hole_barrier_eV": 2.38, "hse06_band_gap_eV": 3.15, "interface_energy_J_per_m2": 2.51, "interface_energy_with_no_reservoir_J_per_m2": 3.45, "values_are": "means over the cells", "cells_without_a_result": 0, "barrier_standard_error_eV": 0.27, "barrier_standard_error_is": "from the 0.27 eV by which such a contact's cells usually scatter", "chemical_potentials_against_the_elements_eV": {"Ga": -0.65, "N": -0.65, "Nb": -0.39, "Co": -0.2}, "cells": [{"contact_face": "(111)", "contact_strains_percent": [0.7, 0.7], "area_angstrom2": 61.6, "formula": "Co35Ga72N60Nb21", "electron_barrier_eV": 0.77, "hole_barrier_eV": 2.38, "interface_energy_J_per_m2": 2.51, "rough_electron_barrier_at_the_opposite_face_eV": 0.47, "depth_of_the_deepest_atom_whose_bonding_differs_from_the_bulks_angstrom": 5.1, "k_mesh": [4, 4, 1], "largest_force_eV_per_angstrom": 0.555, "relaxation_settled": false, "thickest_mixed_layer_angstrom": 0.4, "contact_atoms": 72, "contact_atoms_over_3.6_angstrom_from_the_semiconductors": 49, "structure_from_the_learned_potential": {"lattice_angstrom": [[-1.594, 8.284, 0.0], [-6.377, -5.523, 0.0], [-0.732, -0.569, 37.297]], "species": ["Co", "Co", "Co", "Co", "Ga", "Ga", "Ga", "Ga", "Co", "Co", "Co", "Co", "Nb", "Nb", "Nb", "Nb", "Co", "N", "N", "N", "N", "N", "N", "N", "Ga", "Ga", "Ga", "Ga", "Ga", "Ga", "Ga", "N", "N", "N", "N", "N", "N", "N", "Ga", "Ga", "Ga", "Ga", "Ga", "Ga", "Ga", "N", "N", "N", "N", "N", "N", "N", "Ga", "Ga", "Ga", "Ga", "Ga", "Ga", "Ga", "N", "N", "N", "N", "N", "N", "N", "Ga", "Ga", "Ga", "Ga", "Ga", "Ga", "Ga", "N", "N", "N", "N", "N", "N", "N", "Ga", "Ga", "Ga", "Ga", "Ga", "Ga", "Ga", "N", "N", "N", "N", "N", "N", "N", "Ga", "Ga", "Ga", "Ga", "Ga", "Ga", "Ga", "N", "N", "N", "N", "N", "N", "N", "Ga", "Ga", "Ga", "Ga", "Ga", "Ga", "Ga", "N", "Ga", "N", "Ga", "N", "N", "Ga", "Ga", "N", "N", "Ga", "Ga", "Ga", "N", "N", "Co", "Nb", "N", "N", "N", "Nb", "Co", "Nb", "Nb", "Nb", "Co", "Co", "Co", "Co", "Ga", "Ga", "Ga", "Ga", "Co", "Co", "Co", "Co", "Nb", "Nb", "Nb", "Nb", "Co", "Co", "Co", "Co", "Ga", "Ga", "Ga", "Ga", "Co", "Co", "Co", "Co", "Nb", "Nb", "Nb", "Nb", "Co", "Co", "Co", "Co", "Ga", "Ga", "Ga", "Ga", "Co", "Co", "Co", "Co", "Nb", "Nb", "Nb", "Nb"], "cartesian_positions_angstrom": [[-6.362, -0.829, -15.368], [-3.822, 6.01, -15.335], [-7.094, 3.255, -15.213], [-3.076, 1.927, -14.925], [-3.94, -0.51, -14.507], [-1.48, 6.568, -14.375], [-4.729, 3.89, -14.218], [-0.625, 2.483, -14.112], [-2.226, 4.376, -13.754], [-1.357, 0.144, -13.649], [-5.463, 1.573, -13.677], [-4.65, -2.548, -12.799], [-3.786, 6.107, -12.7], [-6.208, -0.575, -12.706], [-7.109, 3.282, -12.653], [-3.122, 2.604, -12.313], [-3.476, 0.401, -12.442], [-4.8, -2.798, -10.803], [-3.237, 5.593, -10.765], [-7.863, 2.793, -10.754], [-4.658, 2.762, -10.692], [-6.391, -0.071, -10.722], [-1.737, 2.728, -10.678], [-3.178, -0.004, -10.596], [-1.668, 4.594, -10.105], [-6.278, 1.808, -10.112], [-4.813, 4.593, -10.078], [-6.43, -3.624, -10.102], [-1.521, -0.85, -10.068], [-4.748, -0.992, -10.058], [-3.211, 1.758, -9.79], [-1.606, 4.607, -8.151], [-6.356, 1.84, -8.157], [-4.788, 4.609, -8.128], [-6.385, -3.667, -8.148], [-1.571, -0.91, -8.125], [-4.779, -0.932, -8.113], [-3.189, 1.829, -7.933], [-6.379, 0.002, -7.486], [-3.187, 5.528, -7.474], [-7.951, 2.771, -7.483], [-4.789, -2.766, -7.461], [-3.181, -0.044, -7.411], [-1.57, 2.785, -7.43], [-4.806, 2.782, -7.424], [-4.784, -2.764, -5.52], [-6.378, 0.003, -5.534], [-3.186, -0.016, -5.484], [-4.792, 2.769, -5.494], [0.006, 0.002, -5.534], [-1.583, 2.769, -5.498], [-3.187, 5.523, -5.528], [-6.372, -3.685, -4.86], [-1.591, 4.61, -4.863], [-4.791, -0.924, -4.861], [-6.38, 1.839, -4.862], [-1.583, -0.924, -4.862], [-3.186, 1.842, -4.866], [-4.781, 4.611, -4.86], [-6.377, -3.682, -2.917], [-1.594, 4.602, -2.917], [-4.783, -0.92, -2.917], [-6.377, 1.841, -2.917], [-1.594, -0.92, -2.917], [-3.188, 1.841, -2.917], [-4.783, 4.602, -2.917], [-4.783, -2.761, -2.277], [-6.377, 0.0, -2.277], [-3.188, 0.0, -2.277], [-4.783, 2.761, -2.277], [0.0, 0.0, -2.277], [-1.594, 2.761, -2.277], [-3.188, 5.522, -2.277], [-4.783, -2.761, -0.32], [-6.377, 0.0, -0.32], [-3.188, 0.0, -0.32], [-4.783, 2.761, -0.32], [0.0, 0.0, -0.32], [-1.594, 2.761, -0.32], [-3.188, 5.522, -0.32], [-6.377, -3.682, 0.32], [-1.594, 4.602, 0.32], [-4.783, -0.92, 0.32], [-6.377, 1.841, 0.32], [-1.594, -0.92, 0.32], [-3.188, 1.841, 0.32], [-4.783, 4.602, 0.32], [-6.377, -3.682, 2.277], [-1.594, 4.602, 2.277], [-4.783, -0.92, 2.277], [-6.377, 1.841, 2.277], [-1.594, -0.92, 2.277], [-3.188, 1.841, 2.277], [-4.783, 4.602, 2.277], [-4.783, -2.761, 2.917], [-6.377, 0.0, 2.917], [-3.188, 0.0, 2.917], [-4.783, 2.761, 2.917], [0.0, 0.0, 2.917], [-1.594, 2.761, 2.917], [-3.188, 5.522, 2.917], [-4.776, -2.759, 4.902], [-6.383, -0.01, 4.934], [-3.233, 0.016, 4.845], [-4.769, 2.755, 4.877], [-0.017, -0.011, 4.886], [-1.577, 2.746, 4.872], [-3.173, 5.546, 4.862], [-6.367, -3.701, 5.52], [-1.63, 4.578, 5.499], [-4.776, -0.923, 5.487], [-6.379, 1.863, 5.496], [-1.637, -0.913, 5.598], [-3.166, 1.84, 5.517], [-4.744, 4.605, 5.454], [-6.275, -3.71, 7.474], [-4.632, -2.887, 8.172], [-3.037, 1.748, 7.51], [-6.456, -0.01, 7.952], [-1.596, 4.495, 7.448], [-4.682, 4.55, 7.366], [-2.684, -0.224, 7.729], [-4.628, 2.683, 8.152], [-6.311, 1.828, 7.467], [-4.671, -0.929, 7.749], [-1.449, 2.684, 8.206], [-6.117, -5.426, 8.341], [-3.185, 5.048, 8.483], [-1.31, -0.638, 9.185], [-6.738, 3.443, 9.937], [-5.058, 4.252, 10.11], [-4.784, -0.862, 10.09], [-3.89, 0.971, 10.464], [-1.228, 2.77, 10.238], [-6.69, 0.043, 9.922], [-6.004, 1.761, 10.758], [-2.25, 6.08, 10.364], [-2.163, -0.277, 10.986], [-3.086, 3.02, 11.08], [-5.916, -3.49, 11.227], [-3.11, -2.355, 11.653], [-0.688, 4.379, 11.371], [-1.593, 8.001, 12.32], [-4.097, 1.052, 12.398], [-4.948, -1.308, 12.812], [-5.639, 2.916, 13.075], [-2.486, 5.591, 12.694], [-1.704, 1.402, 13.121], [-3.334, 3.229, 13.69], [-6.484, 0.541, 13.588], [-2.513, -0.833, 13.739], [-5.688, -3.704, 13.843], [-4.098, 0.962, 14.75], [-0.918, 3.754, 14.267], [-4.874, 5.176, 14.393], [-1.682, 7.842, 14.684], [-2.492, 5.507, 15.194], [-5.663, 2.914, 15.544], [-1.636, 1.474, 15.574], [-4.98, -1.398, 15.256], [-3.235, 3.349, 16.175], [-6.445, 0.56, 16.159], [-2.45, -0.818, 16.207], [-5.628, -3.535, 16.31], [-3.945, 1.154, 17.251], [-0.879, 3.839, 16.864], [-4.788, 5.203, 16.956], [-1.57, 8.074, 17.216], [-4.802, -1.174, 17.793], [-1.573, 1.613, 18.054], [-5.558, 2.974, 18.025], [-2.373, 5.764, 17.771], [-3.146, 3.54, 18.623], [-6.33, 0.654, 18.661], [-2.425, -0.703, 18.67], [-5.53, -3.448, 18.913], [-3.9, 1.228, 19.7], [-0.741, 3.961, 19.485], [-4.717, 5.358, 19.514], [-1.536, 8.099, 19.642], [-4.729, -1.104, 20.285], [-1.369, 1.73, 20.632], [-5.54, 3.189, 20.562], [-2.292, 5.841, 20.316], [-5.464, -3.309, 21.434], [-2.284, -0.52, 21.253], [-6.225, 0.853, 21.222], [-3.069, 3.546, 21.168]]}, "structure_relaxed_in_r2scan": {"lattice_angstrom": [[-1.594, 8.284, 0.0], [-6.377, -5.523, 0.0], [-0.794, -0.649, 37.383]], "species": ["Co", "Co", "Co", "Co", "Ga", "Ga", "Ga", "Ga", "Co", "Co", "Co", "Co", "Nb", "Nb", "Nb", "Nb", "Co", "N", "N", "N", "N", "N", "N", "N", "Ga", "Ga", "Ga", "Ga", "Ga", "Ga", "Ga", "N", "N", "N", "N", "N", "N", "N", "Ga", "Ga", "Ga", "Ga", "Ga", "Ga", "Ga", "N", "N", "N", "N", "N", "N", "N", "Ga", "Ga", "Ga", "Ga", "Ga", "Ga", "Ga", "N", "N", "N", "N", "N", "N", "N", "Ga", "Ga", "Ga", "Ga", "Ga", "Ga", "Ga", "N", "N", "N", "N", "N", "N", "N", "Ga", "Ga", "Ga", "Ga", "Ga", "Ga", "Ga", "N", "N", "N", "N", "N", "N", "N", "Ga", "Ga", "Ga", "Ga", "Ga", "Ga", "Ga", "N", "N", "N", "N", "N", "N", "N", "Ga", "Ga", "Ga", "Ga", "Ga", "Ga", "Ga", "N", "Ga", "N", "Ga", "N", "N", "Ga", "Ga", "N", "N", "Ga", "Ga", "Ga", "N", "N", "Co", "Nb", "N", "N", "N", "Nb", "Co", "Nb", "Nb", "Nb", "Co", "Co", "Co", "Co", "Ga", "Ga", "Ga", "Ga", "Co", "Co", "Co", "Co", "Nb", "Nb", "Nb", "Nb", "Co", "Co", "Co", "Co", "Ga", "Ga", "Ga", "Ga", "Co", "Co", "Co", "Co", "Nb", "Nb", "Nb", "Nb", "Co", "Co", "Co", "Co", "Ga", "Ga", "Ga", "Ga", "Co", "Co", "Co", "Co", "Nb", "Nb", "Nb", "Nb"], "cartesian_positions_angstrom": [[-6.346, -0.833, -15.351], [-3.826, 6.016, -15.331], [-7.096, 3.264, -15.217], [-3.086, 1.899, -14.904], [-3.941, -0.529, -14.487], [-1.472, 6.564, -14.389], [-4.726, 3.881, -14.256], [-0.625, 2.47, -14.14], [-2.22, 4.364, -13.748], [-1.368, 0.115, -13.649], [-5.469, 1.553, -13.663], [-4.632, -2.571, -12.827], [-3.765, 6.083, -12.706], [-6.226, -0.593, -12.709], [-7.096, 3.264, -12.667], [-3.13, 2.618, -12.317], [-3.453, 0.404, -12.432], [-4.804, -2.795, -10.811], [-3.239, 5.596, -10.748], [-7.867, 2.793, -10.752], [-4.655, 2.764, -10.676], [-6.39, -0.073, -10.716], [-1.744, 2.728, -10.664], [-3.185, -0.0, -10.585], [-1.669, 4.595, -10.101], [-6.283, 1.808, -10.115], [-4.82, 4.598, -10.078], [-6.43, -3.626, -10.114], [-1.523, -0.847, -10.07], [-4.752, -0.996, -10.06], [-3.211, 1.762, -9.79], [-1.607, 4.607, -8.135], [-6.358, 1.839, -8.147], [-4.789, 4.61, -8.115], [-6.387, -3.668, -8.144], [-1.574, -0.91, -8.116], [-4.783, -0.931, -8.104], [-3.191, 1.829, -7.927], [-6.381, 0.002, -7.485], [-3.189, 5.528, -7.474], [-7.953, 2.771, -7.487], [-4.792, -2.766, -7.464], [-3.183, -0.044, -7.415], [-1.572, 2.783, -7.433], [-4.807, 2.781, -7.426], [-4.786, -2.764, -5.516], [-6.378, 0.002, -5.527], [-3.187, -0.015, -5.483], [-4.792, 2.769, -5.49], [0.004, 0.003, -5.529], [-1.584, 2.768, -5.494], [-3.188, 5.523, -5.52], [-6.373, -3.685, -4.863], [-1.592, 4.609, -4.866], [-4.791, -0.924, -4.864], [-6.381, 1.84, -4.866], [-1.584, -0.923, -4.865], [-3.188, 1.841, -4.87], [-4.783, 4.61, -4.863], [-6.377, -3.682, -2.917], [-1.594, 4.602, -2.917], [-4.783, -0.92, -2.917], [-6.377, 1.841, -2.917], [-1.594, -0.92, -2.917], [-3.188, 1.841, -2.917], [-4.783, 4.602, -2.917], [-4.783, -2.761, -2.277], [-6.377, 0.0, -2.277], [-3.188, 0.0, -2.277], [-4.783, 2.761, -2.277], [0.0, 0.0, -2.277], [-1.594, 2.761, -2.277], [-3.188, 5.522, -2.277], [-4.783, -2.761, -0.32], [-6.377, 0.0, -0.32], [-3.188, 0.0, -0.32], [-4.783, 2.761, -0.32], [0.0, 0.0, -0.32], [-1.594, 2.761, -0.32], [-3.188, 5.522, -0.32], [-6.377, -3.682, 0.32], [-1.594, 4.602, 0.32], [-4.783, -0.92, 0.32], [-6.377, 1.841, 0.32], [-1.594, -0.92, 0.32], [-3.188, 1.841, 0.32], [-4.783, 4.602, 0.32], [-6.377, -3.682, 2.277], [-1.594, 4.602, 2.277], [-4.783, -0.92, 2.277], [-6.377, 1.841, 2.277], [-1.594, -0.92, 2.277], [-3.188, 1.841, 2.277], [-4.783, 4.602, 2.277], [-4.783, -2.761, 2.917], [-6.377, 0.0, 2.917], [-3.188, 0.0, 2.917], [-4.783, 2.761, 2.917], [0.0, 0.0, 2.917], [-1.594, 2.761, 2.917], [-3.188, 5.522, 2.917], [-4.776, -2.758, 4.892], [-6.382, -0.013, 4.92], [-3.236, 0.017, 4.834], [-4.768, 2.758, 4.872], [-0.008, -0.014, 4.88], [-1.577, 2.748, 4.868], [-3.172, 5.543, 4.86], [-6.364, -3.703, 5.521], [-1.626, 4.58, 5.51], [-4.776, -0.924, 5.498], [-6.373, 1.856, 5.502], [-1.636, -0.909, 5.59], [-3.167, 1.839, 5.512], [-4.748, 4.609, 5.471], [-6.278, -3.711, 7.468], [-4.652, -2.864, 8.182], [-3.042, 1.742, 7.493], [-6.436, -0.022, 7.985], [-1.59, 4.5, 7.46], [-4.69, 4.56, 7.387], [-2.701, -0.225, 7.716], [-4.629, 2.681, 8.143], [-6.308, 1.814, 7.468], [-4.666, -0.927, 7.71], [-1.462, 2.676, 8.194], [-6.126, -5.437, 8.328], [-3.174, 5.089, 8.492], [-1.322, -0.689, 9.151], [-6.718, 3.409, 9.919], [-5.03, 4.255, 10.072], [-4.777, -0.878, 10.174], [-3.909, 0.972, 10.466], [-1.264, 2.63, 10.198], [-6.676, 0.026, 9.951], [-6.019, 1.748, 10.784], [-2.236, 6.027, 10.421], [-2.133, -0.216, 10.937], [-3.083, 3.014, 11.055], [-5.92, -3.518, 11.185], [-3.145, -2.446, 11.739], [-0.687, 4.378, 11.513], [-1.596, 8.025, 12.315], [-4.063, 1.072, 12.393], [-4.912, -1.254, 12.894], [-5.608, 2.975, 13.071], [-2.474, 5.644, 12.771], [-1.68, 1.451, 13.111], [-3.277, 3.288, 13.656], [-6.442, 0.622, 13.612], [-2.482, -0.796, 13.72], [-5.677, -3.623, 13.794], [-4.062, 1.027, 14.75], [-0.886, 3.82, 14.352], [-4.848, 5.217, 14.452], [-1.659, 7.908, 14.687], [-2.475, 5.581, 15.296], [-5.639, 2.944, 15.537], [-1.608, 1.553, 15.546], [-4.921, -1.322, 15.349], [-3.222, 3.388, 16.224], [-6.43, 0.599, 16.208], [-2.435, -0.779, 16.245], [-5.61, -3.502, 16.319], [-3.965, 1.154, 17.265], [-0.84, 3.868, 16.962], [-4.79, 5.234, 17.029], [-1.582, 8.061, 17.223], [-4.794, -1.168, 17.885], [-1.58, 1.618, 18.046], [-5.566, 2.981, 18.036], [-2.38, 5.754, 17.859], [-3.167, 3.498, 18.708], [-6.345, 0.672, 18.737], [-2.404, -0.693, 18.737], [-5.547, -3.45, 18.912], [-3.931, 1.191, 19.746], [-0.759, 3.943, 19.563], [-4.74, 5.334, 19.585], [-1.554, 8.08, 19.685], [-4.758, -1.142, 20.411], [-1.431, 1.697, 20.607], [-5.556, 3.133, 20.572], [-2.328, 5.8, 20.412], [-5.515, -3.374, 21.472], [-2.324, -0.576, 21.323], [-6.269, 0.797, 21.303], [-3.11, 3.493, 21.246]]}}], "notes_on_the_results": {"notes": ["the relaxation of cell 1 stopped before it had settled, so those values aren't a fully relaxed interface's", "the search could add or remove atoms at the chemical potentials given, as if from a reservoir, and the interface energy includes what that gained; had the two crystals been their only source, with pure elements left over, the same cells would give 3.45 J/m², or less if those elements reacted in turn"]}, "run_times": ["structure search with the learned potential PET-MAD (188 atoms): 933 s on 16 vCPUs (AMD EPYC).", "r²SCAN relaxation in our DFT code (188 atoms): 5,189 s on 16 vCPUs (AMD EPYC).", "r²SCAN single point in our DFT code (188 atoms): 4,036 s on 60 vCPUs (Intel Xeon)."]}